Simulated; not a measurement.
{"formula": "FeInF3", "space_group": "I4/mcm", "property": "effective masses", "method": {"name": "r²SCAN+U without spin–orbit coupling or phonons, as the bare bands' conductivity masses, averaged over each edge's carriers at 300 K", "program": "The DFT code and BoltzTraP2 26.3.1"}, "notes": ["A carrier's mass is the harmonic mean over directions.", "The distance to the next band is the least at one k-point, among the states within 0.1 eV of the edge.", "Spin–orbit coupling on its heavy atoms can change the masses markedly.", "The moments are held in their order, which a real crystal may have lost at 300 K. Another order, even of nearly the same energy, can halve or double a heavy mass.", "Values are capped at 50 mₑ. A heavier mass is only rough, and the interpolation's noise can make it far too light.", "These masses can depend strongly on the U, and with the same U two codes differed by a quarter in one of our tests. Real carriers in such a crystal may hop as small polarons, which are left out.", "Coordinates of k are in the reciprocal axes of the conventional cell.", "The remaining notes are on the crystal's structure and ground state.", "In our tests on five chlorides and bromides, the gap in r²SCAN with a U was up to 1.5 eV too narrow. We have tested no fluoride, whose gap may be several eV too narrow.", "r²SCAN+U can choose the wrong magnetic order, or give one to a crystal that really has none.", "With a U, an order of the d orbitals can distort a crystal far more than it really does."], "caution": "Some of these results are doubtful; see the notes after them.", "values": {"electron_mass_mₑ": 0.44, "electron_masses_by_direction_mₑ": {"in the ab plane": 0.36, "along c": 0.74}, "electron_density_of_states_mass_mₑ": 0.5, "effective_density_of_conduction_states_at_300_K_per_cm3": 8.7e+18, "conduction_bottom_at": "zone-boundary point k = (0.5, 0.5, 0)", "distance_to_the_next_conduction_band_of_its_spin_eV": 1.23, "hole_mass_mₑ": "over 50", "hole_masses_by_direction_mₑ": {"in the ab plane": "over 50", "along c": 45}, "hole_density_of_states_mass_mₑ": 29, "effective_density_of_valence_states_at_300_K_per_cm3": 4e+21, "valence_top_at": "zone-boundary point k = (0, 0, 1)", "distance_to_the_next_valence_band_of_its_spin_eV": 0.67}, "structure": {"cell": {"a": 5.867, "c": 8.506}, "sites": [["Fe", "4d", 0, 0.5, 0], ["In", "4a", 0, 0, 0.25], ["F", "4b", 0, 0.5, 0.25], ["F", "8h", 0.2417, 0.7417, 0]], "relaxed_in": "r²SCAN+U (U = 2.5 eV on Fe)", "starting_structure": "a calculated one from the Open Quantum Materials Database"}, "ground_state": {"method": "r²SCAN+U", "program": "dft", "energy_above_hull_meV_per_atom": 70, "magnetic_order": "antiferromagnetic"}, "notes_on_the_results": {"notes": ["Holes, whose edge lies at the zone-boundary point k = (0, 0, 1): 78 mₑ in the ab plane and 45.4 along c, with a harmonic mean of 63. Their density-of-states mass, with all bands and valleys, is 29.4 mₑ. At the edge's own wavevector, the next band of its spin lies 0.78 eV lower. Among the states within 0.1 eV of the edge, that vertical distance falls to about 0.67 eV.", "The remaining notes are on the crystal's structure and ground state.", "The crystal's relaxation began in space group Fmmm with 10 atoms in the primitive cell, and ended within 0.03 Å of the higher symmetry of space group I4/mcm."], "on_the_method": {"known_error": "We have no test on magnets or on bands as narrow as its holes', whose masses depend strongly on the functional and the U, and whose real carriers often hop as small polarons."}}, "run_times": {"this_property": ["r²SCAN+U single point with band energies, 5 runs (10 atoms, 315 k-points, spin-polarised): from 17 s (bands at 100 k-points) to 25 s (bands at 320 k-points) on 16 vCPUs (AMD EPYC), summing to 1.8 min.", "BoltzTraP2, band interpolation and Boltzmann transport (10 atoms, 4 bands, 599 irreducible k-points): 9 s on 4 vCPUs (AMD EPYC).", "Together these used 29 vCPU-minutes."]}}